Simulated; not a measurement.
{"formula": "C10H7Br3N2O", "space_group": "P-1", "property": "effective masses", "method": {"name": "r²SCAN+rVV10 without spin–orbit coupling or phonons, as the bare bands' conductivity masses, averaged over each edge's carriers at 300 K", "program": "The DFT code and BoltzTraP2 26.3.1"}, "notes": ["A carrier's mass is the harmonic mean over directions.", "The distance to the next band is the least at one k-point, among the states within 0.1 eV of the edge.", "Coordinates of k are in the reciprocal axes of the conventional cell.", "The remaining notes are on the crystal's structure and ground state.", "In a crystal of molecules, the gap in r²SCAN+rVV10 was typically 35 to 45% narrower than by G₀W₀ in our tests."], "values": {"electron_mass_mₑ": 5.1, "electron_masses_by_direction_mₑ": {"at 11° from [111]": 2.3, "at 5° from [01−1]": 9.1, "at 26° from a": 21}, "electron_density_of_states_mass_mₑ": 7.4, "effective_density_of_conduction_states_at_300_K_per_cm3": 5e+20, "conduction_bottom_at": "zone-boundary point k = (0.5, 0, 0)", "distance_to_the_next_conduction_band_eV": 0.03, "hole_mass_mₑ": 9.2, "hole_masses_by_direction_mₑ": {"at 16° from [1−10]": 5.5, "at 19° from [110]": 8.7, "at 4° from the normal to the ab plane": 35}, "hole_density_of_states_mass_mₑ": 8.6, "effective_density_of_valence_states_at_300_K_per_cm3": 6.4e+20, "valence_top_at": "near k = (−0.37, 0.13, 0.14)", "distance_to_the_next_valence_band_eV": 0.04}, "structure": {"cell": {"a": 7.353, "b": 7.694, "c": 10.259, "alpha": 100.14, "beta": 92.89, "gamma": 95.28}, "sites": [["C", "2i", 0.0332, 0.1695, 0.3677], ["C", "2i", 0.0704, 0.5166, 0.2623], ["C", "2i", 0.1054, 0.1838, 0.2365], ["C", "2i", 0.1217, 0.3478, 0.1908], ["C", "2i", 0.2175, 0.0396, 0.0489], ["C", "2i", 0.2403, 0.197, 0.9958], ["C", "2i", 0.2683, 0.8818, 0.9741], ["C", "2i", 0.3148, 0.2002, 0.8734], ["C", "2i", 0.3379, 0.8873, 0.8532], ["C", "2i", 0.3635, 0.0449, 0.8018], ["H", "2i", 0.0098, 0.9685, 0.6295], ["H", "2i", 0.0201, 0.4994, 0.6598], ["H", "2i", 0.015, 0.5957, 0.1949], ["H", "2i", 0.074, 0.7465, 0.6025], ["H", "2i", 0.2519, 0.7615, 0.0151], ["H", "2i", 0.3352, 0.3249, 0.8385], ["H", "2i", 0.4235, 0.0434, 0.7075], ["O", "2i", 0.2096, 0.4952, 0.0254], ["N", "2i", 0.15, 0.034, 0.1686], ["N", "2i", 0.1895, 0.3523, 0.0702], ["Br", "2i", 0.2324, 0.2416, 0.5095], ["Br", "2i", 0.2882, 0.671, 0.3564], ["Br", "2i", 0.4051, 0.6764, 0.7499]], "relaxed_in": "r²SCAN+rVV10", "starting_structure": "a measured one from the Crystallography Open Database"}, "ground_state": {"method": "r²SCAN+rVV10", "program": "dft", "energy_above_hull_meV_per_atom": 366, "magnetic_order": "none"}, "notes_on_the_results": {"notes": ["The valence band comes within 0.02 eV of its top at the zone-boundary point k = (0.5, 0, 0) too."], "on_the_method": {"known_error": "We have no test on crystals of molecules or on bands as narrow as its electrons' and holes', whose masses depend strongly on the functional, and whose real carriers often hop as small polarons."}}, "run_times": {"this_property": ["r²SCAN+rVV10 single point with band energies, 6 runs (46 atoms, 18 k-points): from 9 s (bands at 2 k-points) to 92 s (bands at 320 k-points) on 16 vCPUs (Intel Xeon), summing to 4.9 min.", "BoltzTraP2, band interpolation and Boltzmann transport (46 atoms, 6 bands, 493 irreducible k-points): 4 s on 4 vCPUs (Intel Xeon).", "Together these used 79 vCPU-minutes."]}}